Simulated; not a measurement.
{"formula": "Ba2Zn2In", "space_group": "Immm", "property": "plasma frequency and Fermi velocity", "method": {"name": "r²SCAN", "program": "The DFT code and BoltzTraP2 26.3.1", "known_error": "In our tests on 28 metals, its plasma frequencies missed the measured ones by 13% in the median and were mostly too high, most of all in the magnets Fe and FeSn, at 1.7 and 2.6 times the measured."}, "notes": ["BoltzTraP2 interpolated the bands from 560 irreducible k-points. The sums over the Fermi surface are at 300 K, without spin–orbit coupling. The plasma frequency is Drude's, unscreened. All electrons are taken to have one mean free path λ, which isn't calculated. Correlations that make electrons heavier are left out."], "structure": {"cell": {"a": 4.681, "b": 6.505, "c": 10.41}, "sites": [["Ba", "4i", 0, 0, 0.3182], ["Zn", "4g", 0, 0.2222, 0], ["In", "2b", 0, 0.5, 0.5]], "relaxed_in": "r²SCAN", "starting_structure": "a calculated one from the Alexandria database"}, "values": {"plasma_frequency_eV": 3.51, "rms_fermi_velocity_1e5_m_per_s": 4.57, "resistivity_times_mean_free_path_1e-16_ohm_m2": 19.5, "lowest_plasma_frequency_eV": 1.95, "highest_plasma_frequency_eV": 4.32, "resistivity_times_mean_free_path_along_best_axis_1e-16_ohm_m2": 12.9, "resistivity_times_mean_free_path_along_worst_axis_1e-16_ohm_m2": 52.3}, "ground_state": {"method": "r²SCAN", "program": "dft", "energy_above_hull_meV_per_atom": 42, "magnetic_order": "none"}, "notes_on_the_results": {"notes": ["The plasma frequency is 4.32 eV along a, 3.82 along b and 1.95 along c, with a root mean square of 3.51. On their own k-mesh, these sums have 0.72 states per eV and atom at the Fermi level.", "The resistivity times λ is 12.9 × 10⁻¹⁶ Ω m² along a, 17.4 along b and 52.3 along c, with a harmonic mean of 19.5."]}, "run_times": {"this_property": ["r²SCAN single point with band energies (5 atoms, 300 k-points, bands at 84 k-points): 10 s on 4 vCPUs (AMD EPYC).", "r²SCAN single point with band energies, 4 runs (5 atoms, 300 k-points): from 9 s (bands at 560 k-points) to 16 s (bands at 320 k-points) on 16 vCPUs (AMD EPYC), summing to 46 s.", "BoltzTraP2, band interpolation and Boltzmann transport, 3 runs (5 atoms, 4 bands): from 4 s (84 irreducible k-points) to 7 s (560 irreducible k-points) on 4 vCPUs (AMD EPYC), summing to 15 s.", "Together these used 14 vCPU-minutes."]}}